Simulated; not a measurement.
{"material": "amorphous Sn₇₉Si₂₁ oxide", "nominal_atomic_percent": {"O": 66.67, "Si": 7.0, "Sn": 26.33}, "how_its_cells_were_made": "The learned potential PET-MAD-S 1.6 cooled 6 melts of about 100 atoms (starting temperature 3300 to 3800 K) at 73 to 83 K/ps, with its pressure corrected to DFT's, to 45% of their starting temperature, and then to 300 K in a few ps. VASP, in r²SCAN+rVV10 without spin, then relaxed each glass's atoms and volume at 0 K. Springs kept the hot anions from pairing. So fast a quench leaves more disorder than a real glass has, and the composition may really crystallise or unmix.", "cell": "Number 1 of 6. One cell's values scatter about the glass's.", "atoms_in_the_cell": {"O": 66, "Si": 7, "Sn": 26}, "structure": {"method": "A learned potential's quench, last relaxed in r²SCAN+rVV10 by our DFT code.", "cubic_cell_side_angstrom": 10.743, "positions_angstrom": {"O": [[5.29, 5.41, 9.18], [5.18, 7.07, 4.14], [4.39, 0.41, 9.21], [4.23, 3.12, 10.69], [0.74, 7.68, 5.17], [2.54, 5.46, 10.06], [4.9, 1.5, 1.61], [10.2, 3.34, 10.58], [4.71, 6.13, 1.03], [8.31, 4.09, 4.33], [3.33, 8.11, 2.27], [9.2, 0.47, 9.87], [1.44, 4.3, 4.82], [1.49, 10.23, 2.58], [9.92, 3.77, 6.34], [8.71, 9.14, 0.68], [8.79, 6.77, 6.19], [9.25, 9.29, 7.69], [3.53, 10.03, 0.6], [8.08, 7.17, 2.95], [9.6, 9.47, 4.87], [2.53, 2.04, 3.54], [3.5, 4.42, 7.09], [2.54, 6.31, 5.74], [1.88, 6.49, 3.22], [8.24, 5.42, 8.29], [10.38, 5.7, 4.35], [7.18, 2.97, 10.28], [7.08, 8.91, 5.14], [7.05, 0.42, 0.74], [1.63, 1.69, 1.02], [10.69, 5.7, 0.78], [5.33, 10.32, 6.41], [10.44, 1.63, 4.41], [4.95, 10.03, 3.12], [1.6, 7.64, 0.26], [9.75, 7.21, 9.69], [1.31, 0.02, 9.4], [3.83, 1.6, 6.48], [2.49, 4.41, 1.94], [7.47, 3.01, 7.12], [2.07, 2.58, 9.14], [4.5, 7.76, 6.65], [1.52, 7.71, 8.36], [9.9, 0.79, 1.35], [7.85, 10.68, 3.39], [10.47, 7.95, 2.62], [5.77, 1.81, 4.68], [6.76, 0.49, 8.38], [6.72, 8.15, 8.77], [6.25, 4.81, 2.84], [7.34, 6.56, 0.52], [4.23, 8.24, 9.42], [7.54, 2.47, 2.42], [10.23, 1.96, 8.24], [8.04, 0.6, 6.03], [0.55, 4.65, 8.24], [2.96, 9.1, 4.9], [6.28, 5.35, 6.54], [0.02, 3.38, 2.41], [2.93, 9.77, 7.74], [8.68, 4.68, 1.79], [4.23, 4.25, 4.51], [5.23, 2.76, 8.37], [1.42, 2.39, 6.66], [5.69, 8.47, 1.22]], "Si": [[8.63, 10.72, 0.62], [10.1, 4.2, 1.18], [7.6, 3.99, 2.81], [8.14, 10.15, 4.88], [0.26, 3.24, 7.49], [1.29, 5.97, 4.66], [4.35, 9.28, 1.75]], "Sn": [[3.58, 4.06, 9.03], [2.74, 6.22, 1.33], [0.65, 1.2, 2.76], [5.68, 7.08, 10.24], [0.75, 6.18, 9.53], [10.32, 3.58, 4.36], [5.06, 8.94, 4.93], [5.71, 1.63, 10.33], [9.21, 7.3, 1.11], [8.14, 4.8, 6.26], [5.97, 1.6, 6.62], [4.54, 5.73, 5.77], [8.54, 7.52, 8.1], [9.44, 7.57, 4.4], [2.38, 8.14, 6.59], [8.75, 0.43, 7.93], [5.24, 9.53, 8.2], [2.96, 3.02, 5.33], [6.31, 1.03, 2.93], [0.25, 1.56, 10.27], [6.18, 6.71, 2.4], [6.77, 4.1, 8.75], [3.27, 2.68, 1.7], [2.69, 1.04, 8.05], [2.42, 9.12, 9.89], [1.61, 8.53, 3.37]]}}, "density": {"method": "The volume that VASP's r²SCAN+rVV10 gave after the learned potential's quench.", "known_error": "It was 4% from the measured density (root mean square) in 45 oxide glasses and dense films.", "g_per_cm3": 5.81}, "thermal_conductivity": {"method": "Calculated by the harmonic theory of Allen and Feldman, in r²SCAN+rVV10 without spin, by our plane-wave PAW DFT code. That relaxed the cell's atoms again at its volume, to 0.003 eV/Å, and found its force constants by perturbation theory, at 500 eV and Γ. They were interpolated to 4×4×4 wavevectors, with the long-ranged forces of the Born charges. A mode's diffusivity sums its couplings to the others by the heat flux, and we gave that sum's delta function a Gaussian's standard deviation of 1.2 meV, which is four spacings of the lower half of the modes. The modes have Bose–Einstein statistics, and the structure is frozen at every temperature. Anharmonicity, the long free paths of sound waves, any electrons' heat and a film's interfaces are left out.", "known_error": "It usually reads low, and it failed its check on films. For about 55 bulk oxide glasses at room temperature, it gave a median 0.8 of the measured value, and 0.65 to 1.1 for eight in ten. About a quarter of those were measured as diffusivities, which we multiplied by our own heat capacities. For 19 oxide and nitride films the median was 0.8 too, but that range was 0.5 to 1.6, and it predicted the changes between one laboratory's films no better than assuming none. In–Zn and In–Ga–Zn oxides read 0.45 to 0.75, and no oxide of Hf or Zr could be checked. Other temperatures are nearly unchecked, and the cold values can be much lower still, as Si₃N₄'s was at 100 K.", "at_300_k_w_per_m_k": 0.729, "along_x_y_and_z_at_300_k_w_per_m_k": [0.688, 0.738, 0.761], "by_temperature_w_per_m_k": {"100 K": 0.403, "150 K": 0.538, "200 K": 0.627, "250 K": 0.687, "300 K": 0.729, "400 K": 0.781, "500 K": 0.81, "600 K": 0.828}}, "dielectric_response": {"method": "Perturbation theory in r²SCAN+rVV10 by our DFT code, on a shifted 2×2×2 mesh, with the ions' part from the harmonic modes at Γ. One soft mode can dominate that part in a cell.", "known_error": "These weren't themselves checked against measurements. In 356 oxide cells both constants were a median 2% above those of a method in VASP, whose static constant erred by about 25% against measured oxides. That one was 1.6 to 1.8 times too high for five of nine films with much La or Zr, and only 0.4 to 0.6 of the four highest measured constants, those of Nb₂O₅, SrTa₂O₆, LaLuO₃ and a bismuth borate.", "electronic_dielectric_constant": 3.9, "static_dielectric_constant": 13.7, "mean_born_charges_e": {"O": -1.99, "Si": 3.47, "Sn": 4.12}}, "run_times": ["r²SCAN+rVV10 relaxation, perturbation theory with a field and Allen–Feldman sums in our DFT code (99 atoms): 590 s on 16 vCPUs (AMD EPYC)."]}